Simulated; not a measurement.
{"formula": "Tl3ScPu3S8", "space_group": "R-3m", "property": "electric field gradients and quadrupole couplings", "method": {"name": "r²SCAN+rVV10", "program": "dft", "known_error": "In our tests on 74 crystals, none a known magnet or with a U, 83 quadrupole couplings lay typically 10% from the measured ones, but small ones can be far off, and in four salts with nearly degenerate d orbitals Fe's Mössbauer splittings were mostly 1.6 to 3 times too large."}, "notes": ["The gradients are for atoms at rest. Vzz is the tensor's principal value of largest size. A coupling is the size of eQVzz/h, for the isotope's tabulated quadrupole moment Q (Stone, IAEA, INDC(NDS)-0833, 2021). A site's number counts its element's sites in the structure's order.", "Spin–orbit coupling is left out, which can move the gradients at and beside Tl and Pu. In our tests it moved some heavy elements' by next to nothing, and Bi's in Bi₂Se₃ by over half.", "We haven't compared a gradient at Tl with measurement, so the known error doesn't cover it.", "The gradients are those of the magnetic state, whose order, uneven filling of the orbitals or slight distortion can give a site a gradient or an asymmetry that the structure's symmetry forbids. Where it makes a site's atoms differ, the largest is given. An NQR line leaves out the hyperfine field of that order, which would split it.", "The remaining notes are on the crystal's structure and ground state.", "A partly filled 5f shell has several states in r²SCAN, and a calculation can end in one that is up to 0.1 eV per atom above the lowest, with another gap and another ranking of the magnetic orders.", "r²SCAN+rVV10 can give a metal moments that are too large, or that the real one lacks, and can choose the wrong order."], "caution": "Some of these results are doubtful; see the notes after them.", "structure": {"cell": {"a": 7.967, "c": 22.286}, "sites": [["Tl", "9d", 0.5, 0, 0.5], ["Sc", "3a", 0, 0, 0], ["Pu", "9e", 0.5, 0, 0], ["S", "6c", 0, 0, 0.2656], ["S", "18h", 0.1593, 0.8407, 0.0638]], "relaxed_in": "r²SCAN+rVV10", "starting_structure": "a calculated one from the Alexandria database"}, "values": {"sites": {"Tl": {"Vzz_1e21_V_per_m2": -7.61, "asymmetry": 0.2}, "Sc": {"Vzz_1e21_V_per_m2": 0.4, "asymmetry": 0.0, "Vzz_axis": "along c", "isotope": "45Sc", "quadrupole_coupling_size_MHz": 2.11, "highest_NQR_line_MHz": 0.452}, "Pu": {"Vzz_1e21_V_per_m2": null}, "S1": {"Vzz_1e21_V_per_m2": 1.19, "asymmetry": 0.0, "isotope": "33S", "quadrupole_coupling_size_MHz": 1.99, "highest_NQR_line_MHz": 0.997}, "S2": {"Vzz_1e21_V_per_m2": 1.7, "asymmetry": 0.44, "isotope": "33S", "quadrupole_coupling_size_MHz": 2.85, "highest_NQR_line_MHz": 1.47}}}, "ground_state": {"method": "r²SCAN+rVV10", "program": "dft", "energy_above_hull_meV_per_atom": 28, "magnetic_order": "antiferromagnetic", "kind_of_order_is_decided_in_this_method": false}, "notes_on_the_results": {"notes": ["In 10²¹ V/m², Vzz comes out as +17.2 (asymmetry 0.45) at Pu. That isn't given as a value, since the f shell may be partly filled, and this calculation can't be relied on for which of its orbitals are filled.", "At Tl, S1 and S2, a coarser mesh of k-points may change the gradient by up to a quarter, or by 0.04 × 10²¹ V/m² where it is small.", "The remaining notes are on the crystal's structure and ground state.", "The ground state's moments on plutonium are the spins alone, without the orbital moments that spin–orbit coupling brings. The real moments on plutonium, and their order, may be quite different, or they may vanish.", "The magnetic order is undecided, since the lowest states are too close to rank with confidence.", "The ground state's Fermi level lies less than 0.1 eV below a gap of about 0.3 eV, with 2 holes between them for every 30 atoms. r²SCAN puts the filled 5f levels of plutonium too high and the empty ones too low, which can close a gap.", "Spin–orbit coupling takes the ground state's density of states at the Fermi level from 0.52 to 0.62 per eV per atom."]}, "run_times": {"this_property": ["r²SCAN+rVV10 single point with electric field gradients, 2 runs (30 atoms, spin-polarised): 79 s (81 k-points) and 2.3 min (196 k-points) on 16 vCPUs (Intel Xeon)."]}}